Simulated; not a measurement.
{"formula": "Ti5VMn4", "space_group": "P4/mmm", "property": "orbital make-up of the electronic states", "method": {"name": "r²SCAN, with Löwdin's projections of the states", "program": "our DFT code", "known_error": "In our tests on 61 crystals, our DFT code and VASP agreed within 0.05 eV on a centre and 1 point on a share nine times in ten, but another choice of orbitals often changes a share by 10 to 60% of itself, and typically moves a centre by 0.1 eV, or by 0.3 for an early metal's d and 0.7 for a metal's p."}, "notes": ["Our DFT code projects the states on free atoms' orbitals, made orthogonal by Löwdin's method, and our own script averages over energy, so counts and shares are approximate.", "A shell's centre is the mean energy of the middle 80% of its filled states, over all its element's atoms, and its marks are the means around their 10% and 90% points. Its count includes its share of the bonds, so a formally empty shell has one too.", "Energies are from the Fermi level, and states are counted down to −12 eV, or −17 for Ti 3d and V 3d. A shell may have gaps between its marks, so its centre is a mean and needn't be a level. Weight in a distant band can pull a mark far out, and the centre too.", "Densities of states are of both spins, and are converged to about 5%, except beside narrow peaks and in dips. Those at the Fermi level are averaged over about 0.1 eV, so beside a steep edge they take in its tail.", "The rest of the states lies in shells that aren't named, such as most elements' outer s, or in no orbital, as between the atoms. Most metals' empty p shells aren't projected on, so their neighbours' counts and shares take in part of that weight.", "The remaining notes are on the crystal's structure and ground state.", "r²SCAN can give a metal moments that are too large, or that the real one lacks, and can choose the wrong order."], "structure": {"cell": {"a": 3.112, "c": 15.252}, "sites": [["Ti", "1a", 0, 0, 0], ["Ti", "2g", 0, 0, 0.1951], ["Ti", "2g", 0, 0, 0.3948], ["V", "1d", 0.5, 0.5, 0.5], ["Mn", "2h", 0.5, 0.5, 0.0988], ["Mn", "2h", 0.5, 0.5, 0.2944]], "relaxed_in": "r²SCAN", "starting_structure": "a calculated one from the Alexandria database"}, "values": {"filled_shells": {"Ti 3d": {"electrons_per_atom": 3.0, "centre_eV": -1.64, "lower_mark_eV": -3.2, "upper_mark_eV": -0.3}, "V 3d": {"electrons_per_atom": 3.9, "centre_eV": -1.55, "lower_mark_eV": -2.9, "upper_mark_eV": -0.5}, "Mn 3d": {"electrons_per_atom": 5.8, "centre_eV": -2.09, "lower_mark_eV": -3.2, "upper_mark_eV": -0.5}}, "states_at_the_fermi_level_per_eV_per_atom": 1.05, "mean_states_per_eV_per_atom_in_ranges_from_the_fermi_level": {"−1.5 to 0 eV": 1.18, "−0.3 to 0 eV": 1.16, "0 to 0.3 eV": 1.01, "0 to 1.5 eV": 0.89}, "shares_at_the_fermi_level_percent": {"Ti 3d": 41, "Mn 3d": 36, "V 3d": 8, "the rest": 16}, "states_at_the_fermi_level_per_eV_per_atom_of_its_element": {"Ti 3d": 0.85, "V 3d": 0.8, "Mn 3d": 0.94}}, "ground_state": {"method": "r²SCAN", "program": "our DFT code", "energy_above_hull_meV_per_atom": 48, "magnetic_order": "ferrimagnetic"}, "notes_on_the_results": {"notes": ["Within 1.5 eV of the Fermi level the density of states, per eV and atom and averaged over about 0.1 eV, is highest (1.29) at −0.65 eV. Within 1.5 eV of the Fermi level it is lowest (0.69) at +0.85 eV."]}, "run_times": {"this_property": ["Our DFT code, r²SCAN single point with density of states, 2 runs (10 atoms, 2,205-point k-mesh for the density of states, spin-polarised): 29 s (363 k-points) and 71 s (1,156 k-points) on 16 vCPUs (AMD EPYC)."]}}